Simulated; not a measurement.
{"formula": "BaPt2Al3", "space_group": "C2/m", "property": "Bader charges", "method": {"name": "r²SCAN, with Bader's analysis of the density", "program": "our DFT code", "known_error": "In our tests on over 100 crystals, our DFT code's and VASP's mean charges of an element differed by 0.01 e in the median, and by about 0.3 e at most, in perchlorates, where our DFT code's match a calculation with all the electrons."}, "notes": ["Sites are numbered by element in the order of the structure's list, and are given only where an element's atoms differ by 0.05 e or more.", "A Bader charge is not an oxidation state: in a salt it's usually smaller, and in an alloy it also counts how the atoms share the space.", "Our own script averages the atoms' charges, and gives any maximum of the density on a bond between two like atoms of a non-metal or metalloid to those atoms.", "Electrons between the atoms, as in an electride, count as an atom's unless the density has a maximum there.", "The values leave out spin–orbit coupling."], "caution": "The crystal's structure or ground state is in some doubt; see the notes after the results.", "structure": {"cell": {"a": 17.492, "b": 4.261, "c": 10.363, "beta": 98.02}, "sites": [["Ba", "2a", 0, 0, 0], ["Ba", "4i", 0.1429, 0, 0.7206], ["Pt", "4i", 0.1967, 0, 0.1469], ["Pt", "4i", 0.3547, 0, 0.5343], ["Pt", "4i", 0.5038, 0, 0.262], ["Al", "2d", 0, 0.5, 0.5], ["Al", "4i", 0.0681, 0, 0.3478], ["Al", "4i", 0.2227, 0, 0.4056], ["Al", "4i", 0.2981, 0, -0.0036], ["Al", "4i", 0.3571, 0, 0.7751]], "relaxed_in": "r²SCAN", "starting_structure": "a guess, made by putting other elements into a known structure and scaling its cell"}, "values": {"mean_charges_e": {"Ba": 1.29, "Pt": -3.19, "Al": 1.7}, "charges_of_unlike_sites_e": {"Pt1": -3.65, "Pt2": -3.2, "Pt3": -2.72, "Al1": 1.66, "Al2": 1.67, "Al3": 1.8, "Al4": 1.43, "Al5": 1.92}, "mean_basin_volumes_Å3": {"Ba": 26.5, "Pt": 36.5, "Al": 9.3}}, "ground_state": {"method": "r²SCAN", "program": "our DFT code", "energy_above_hull_meV_per_atom": 60, "magnetic_order": "none"}, "notes_on_the_results": {"notes": ["The remaining notes are on the crystal's structure and ground state.", "The crystal's relaxation moved far from the starting structure.", "Another structure of this formula, one from Alexandria in space group Cmcm, lies 60 meV per atom below the crystal."]}, "run_times": {"this_property": ["Our DFT code, r²SCAN single point with Bader charges (18 atoms, 240 k-points): 70 s on 16 vCPUs (Intel Xeon)."]}}